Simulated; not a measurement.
{"formula": "Er2CdS4", "space_group": "Fd-3m", "property": "relaxed structure and ground state", "method": {"name": "HSEsol", "program": "our DFT code", "in_general": "The crystal is relaxed with density functional theory in our DFT code, a plane-wave PAW code, using HSEsol, a hybrid of PBEsol with a quarter of exact exchange at short range, with spin. DFT starts from a learned potential's guess (PET-MAD or PET-OMat) where that lies near the starting structure, and from the starting structure too where the guess goes far. A few collinear magnetic orders are tried wherever a moment survives, and the relaxation keeps the starting symmetry unless such an order lowers it. All this is at 0 K, for perfectly ordered crystals, without zero-point energy, spin–orbit coupling, a Hubbard U or long-range dispersion forces. Here r²SCAN relaxes each crystal first and searches its magnetic orders. HSEsol then relaxes it again on a coarser k-mesh, and its energy is corrected to the usual mesh by the change that r²SCAN shows between the two. In HSE06, where we tested it, that leaves an error of about 2 meV per atom in an insulator, and up to 20 in a metal. Where both functionals give a crystal no moments and a gap of over 0.15 eV, and r²SCAN shows that the coarser mesh displaces its structure, that is corrected in the same way.", "caveats": ["Holding 4f in the core can leave false steps in formation energy against La and Lu, which keep it in the valence. We haven't measured them in HSEsol. A frozen 4f shell overstates the lanthanides' contraction. In our r²SCAN tests against measured cells, insulators' volumes were typically 2% too large with Pr or Nd and 1 to 2% too small with Dy to Tm, against 0.5% too large with Y, La or Lu.", "HSEsol keeps HSE06's screening length, which HSE06's authors chose partly by its agreement with 13 solids' measured band gaps, and this crystal may have been among them.", "Our PAW files hold the 4f electrons of Er in the core, as those of a trivalent ion, so its 4f moments and levels are left out unless a method treats that shell by name."]}, "notes": ["Er is calculated as trivalent, with its 4f electrons held in the core, so their moment and levels are left out. Its PAW file is pslibrary's, regenerated by Quantum ESPRESSO 7.5's atomic code with an added f projector that was set by agreement with VASP.", "Holding 4f in the core can leave false steps in formation energy against La and Lu, which keep it in the valence. We haven't measured them in HSEsol. A frozen 4f shell overstates the lanthanides' contraction. In our r²SCAN tests against measured cells, insulators' volumes were typically 2% too large with Pr or Nd and 1 to 2% too small with Dy to Tm, against 0.5% too large with Y, La or Lu."], "structure": {"origin_choice": 2, "cell": {"a": 11.053}, "sites": [["Er", "16c", 0, 0, 0], ["Cd", "8b", 0.375, 0.375, 0.375], ["S", "32e", 0.2426, 0.2426, 0.2426]], "relaxed_in": "HSEsol", "starting_structure": "a measured one from the Crystallography Open Database", "before_relaxation": {"space_group": "Fd-3m", "origin_choice": 2, "cell": {"a": 11.1}, "sites": [["Er", "16c", 0, 0, 0], ["Cd", "8b", 0.375, 0.375, 0.375], ["S", "32e", 0.2409, 0.2409, 0.2409]]}}, "values": {"volume_Å3_per_atom": 24.11, "density_g_per_cm3": 5.66, "band_gap_eV": 1.96, "least_direct_gap_eV": 1.96, "magnetic_order_without_4f_moments": "none"}, "measured": ["Measured at an unlisted temperature: a = 11.100 Å (Tomas et al., Materials Research Bulletin 13, 857, 1978; COD 1525393). The relaxed volume is 1.3% smaller. In the measured cell, the relaxed fractional coordinates put every atom within 0.04 Å of its measured place."], "notes_on_the_results": {"notes": ["Relaxed Er₂CdS₄: space group Fd-3m, 14 atoms in the primitive cell, 24.11 Å³ per atom, 5.66 g/cm³", "Neighbours: Er has 6 S at 2.68 Å [ErS₆ octahedron, angles 86 to 94°]. Cd has 4 S at 2.53 Å [CdS₄ tetrahedron]. S has 1 Cd at 2.53 Å and 3 Er at 2.68 Å. The shortest Er–Er distance is 3.91 Å.", "Formation energy: −1.907 eV per atom, from hcp Er (space group P6_3/mmc), hcp Cd (space group P6_3/mmc) and orthorhombic S₈ (space group Fddd).", "Magnetism: no moments. Er's 4f moment is left out, since its 4f electrons are held in the core.", "r²SCAN had relaxed the crystal to 24.78 Å³ per atom.", "Band gap (HSEsol): 1.96 eV, direct, at Γ. On this structure r²SCAN's gap is 1.55 eV, and direct."]}, "run_times": {"this_calculation": ["Our DFT code, r²SCAN single point, 4 runs (14 atoms): from 9 s (16 k-points) to 32 s (5×5×5 k-mesh) on 4 vCPUs (Intel Xeon), summing to 80 s.", "Our DFT code, r²SCAN relaxation (14 atoms, 3×3×3 k-mesh, 5 steps): 19 s on 4 vCPUs (Intel Xeon).", "Our DFT code, HSEsol relaxation (14 atoms, 16 k-points, 5 steps): 3.3 min on 16 vCPUs (Intel Xeon).", "Our DFT code, r²SCAN single point with band energies, 2 runs (14 atoms, 3×3×3 k-mesh): 24 s (bands at 2 k-points) and 37 s (bands at 20 k-points) on 4 vCPUs (Intel Xeon).", "Our DFT code, HSEsol single point (14 atoms, 3×3×3 k-mesh): 29 s on 16 vCPUs (Intel Xeon).", "Together these used 71 vCPU-minutes."]}}